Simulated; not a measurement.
{"molecule": "RuCl3(OH)", "what": "The cross section and rate for the ionisation of trichloro(hydroxo)ruthenium by electrons, with its polarisability, in the gas", "formula": "HCl3ORu", "ligands": {"OH": "hydroxo"}, "about": "Each species is calculated as one molecule in vacuum, in its lowest form found. Molecules are chosen to fill series, and some have never been made.", "series": ["The ions of MCl3(OH), in the gas", "The ions of RuCl3X, in the gas", "The ions of RuClₙ(OH), in the gas", "The ions of RuCl₄₋ₙ(OH)ₙ, in the gas"], "method": {"structure": "The lowest form found of the neutral, a singlet, from starts that the learned potential OrbMol-v2 proposed. It was relaxed in ωB97X-D3(BJ), in PySCF.", "cross_section": "The binary-encounter-Bethe (BEB) model of Kim and Rudd (Phys. Rev. A 50, 3954), a formula with no fitted constant, on the binding and kinetic energies of Hartree–Fock orbitals from PySCF 2.15.1. Those are in def2-TZVP. The level with the largest share (76%) of the orbital that ωB97X-D3(BJ)'s ion lacks is moved to ωB97M-V's vertical ionisation energy, as is any that lies above that, and the others keep Hartree–Fock's energies, which are often too deep. The rates depend strongly on those levels, so they're rougher than the peak. It's the total over all the ions that a collision gives, but leaves out excitation followed by autoionisation. Orbitals of like energies are listed together. Atoms beyond Ne have that basis uncontracted, and SBKJC core potentials, after Huo and Kim (Chem. Phys. Lett. 319, 576). Ionisation from those cores is left out.", "on_G₀W₀'s_levels": "The same sum, on ωB97X-D3(BJ)'s orbitals in that basis, with their binding energies from PySCF's G₀W₀ (density-fitted, by analytic continuation), and with no level moved. Each estimates a band of the photoelectron spectrum, without spin–orbit coupling, though beyond about 20 eV a real band often breaks up into satellites. Levels that DFT puts deeper than 40 eV only keep DFT's energies, and are marked so. A level's make-up is Löwdin's, in the free atoms' orbitals.", "dipole_and_polarisability": "ωB97M-V without its VV10 term, in PySCF, with all electrons in x2c-TZVPPall and diffuse functions. The polarisability is the electronic part alone, from the dipole in small static fields."}, "checks_against_measurements": ["On 1 measured peak cross section of a transition metal's compound, BEB on Hartree–Fock's levels is off by 0.30 Å² (2.0%), but that is too few to judge. BEB on G₀W₀'s levels is off by 9.7%.", "The rates, and the cross sections away from the peak, aren't checked.", "On 23 measured first photoelectron bands of transition metals' compounds (mostly closed shells), G₀W₀ is off by a mean of 0.25 eV (2.6%) and at most 0.7 eV, which passes the limit of 5% that was set beforehand. Their deeper levels aren't checked.", "On 16 measured polarisabilities (of hydrides, halides, three metallocenes and OsO4), ωB97M-V is off by a mean of 0.31 Å³ (3.6%), which passes the limit of 6% that was set beforehand, as do its trends. It had no case like this one, so this counts as unchecked."], "vertical_ionisation_energy_eV": {"ωB97M-V": 9.76, "PBE0-D3(BJ)": 9.41, "r²SCAN-D4": 9.04, "B2GP-PLYP-D3(BJ)": 9.22, "CCSD(T)": 9.46}, "Hartree–Fock_orbitals_[binding_eV,kinetic_eV,electrons]": [[11.9, 41.9, 2, "moved to the ionisation energy"], [12.1, 36.9, 2], [12.6, 27.3, 2], [13.1, 32.5, 2], [13.2, 26.9, 2], [14.0, 24.8, 2], [14.3, 27.9, 2], [14.6, 40.0, 2], [15.4, 52.1, 2], [15.7, 36.4, 2], [16.5, 45.6, 2], [17.7, 57.9, 4], [20.4, 53.8, 2], [29.2, 16.0, 2], [30.1, 16.1, 4], [37.3, 75.4, 2], [64.9, 60.4, 6], [92.5, 37.6, 2], [561.5, 794.5, 2]], "BEB_cross_section_Å²": {"10 eV": 0.0271, "12 eV": 0.27, "15 eV": 1.42, "20 eV": 4.64, "30 eV": 9.34, "50 eV": 13.5, "70 eV": 14.5, "100 eV": 14.3, "200 eV": 11.6, "500 eV": 6.95, "1000 eV": 4.24}, "its_peak": {"eV": 80, "Å²": 14.6}, "BEB_rate_coefficient_for_Maxwellian_electrons_m³_per_s": {"kT = 2 eV": {"value": 2.3e-16, "with_the_methods'_highest_and_lowest_ionisation_energies": [2.3e-16, 3e-16]}, "kT = 3 eV": {"value": 2.2e-15, "with_the_methods'_highest_and_lowest_ionisation_energies": [2.2e-15, 2.5e-15]}, "kT = 5 eV": {"value": 1.6e-14, "with_the_methods'_highest_and_lowest_ionisation_energies": [1.6e-14, 1.7e-14]}, "kT = 10 eV": {"value": 9.2e-14, "with_the_methods'_highest_and_lowest_ionisation_energies": [9.2e-14, 9.6e-14]}}, "on_G₀W₀'s_levels": {"G₀W₀_levels_[binding_eV,kinetic_eV,electrons,make-up]": [[9.8, 53.8, 2, "54% Cl 3p, 42% Ru 4d"], [10.0, 54.3, 2, "50% Cl 3p, 45% Ru 4d"], [11.5, 26.1, 2, "98% Cl 3p"], [11.8, 32.0, 2, "84% Cl 3p"], [12.2, 29.6, 2, "87% Cl 3p"], [12.8, 26.9, 2, "87% Cl 3p"], [13.2, 29.9, 2, "79% Cl 3p"], [13.2, 38.6, 4, "58% Cl 3p, 24% O 2p"], [14.0, 41.4, 2, "54% Ru 4d, 44% Cl 3p"], [14.4, 36.7, 2, "61% Cl 3p, 28% Ru 4d"], [14.9, 47.4, 2, "39% Ru 4d, 31% O 2p"], [15.0, 57.3, 2, "46% O 2p, 38% Ru 4d"], [18.1, 55.8, 2, "65% O 2p"], [24.7, 16.2, 2, "92% Cl 3s"], [25.4, 16.3, 4, "90% Cl 3s"], [31.7, 76.3, 2, "75% O 2s"], [56.5, 60.4, 6, "99% Ru 4p", "DFT's"], [80.0, 37.6, 2, "98% Ru 4s", "DFT's"], [525.2, 793.9, 2, "100% O 1s", "DFT's"]], "BEB_cross_section_Å²": {"10 eV": 0.0195, "12 eV": 0.476, "15 eV": 2.48, "20 eV": 6.58, "30 eV": 12.0, "50 eV": 16.5, "70 eV": 17.4, "100 eV": 17.0, "200 eV": 13.6, "500 eV": 8.03, "1000 eV": 4.87}, "its_peak": {"eV": 74, "Å²": 17.4}, "BEB_rate_coefficient_for_Maxwellian_electrons_m³_per_s": {"kT = 2 eV": 3.7e-16, "kT = 3 eV": 3.3e-15, "kT = 5 eV": 2.3e-14, "kT = 10 eV": 1.2e-13}, "agreement": "Its first level, at 9.79 eV, is within 1% of ωB97M-V's vertical ionisation energy. Its peak is 20% above that on Hartree–Fock's levels, and its rate at kT = 3 eV is 54% above theirs."}, "in_ωB97M-V": {"dipole_moment_D": 1.49, "mean_polarisability_Å³": 13.4}, "atoms_in_ωB97X-D3(BJ)_Å": "Ru 0.000 0.000 0.000; Cl -0.604 -2.083 0.446; Cl -1.643 1.048 0.945; Cl 0.074 -0.119 -2.161; O 1.560 -0.102 0.901; H 1.653 -0.992 1.284", "run_times": ["ωB97X-D3(BJ) relaxations of a neutral species, with its vibrations, and its single points in four functionals and with spin–orbit coupling, and its ions at that structure, its Hartree–Fock orbitals and its dipole in small fields, in PySCF (6 atoms): 2,696 s on 4 vCPUs (AMD EPYC).", "a repeat of a neutral's Hartree–Fock orbitals, in PySCF (6 atoms): 12 s on 16 vCPUs (AMD EPYC).", "ωB97X-D3(BJ) single points of a neutral and its cation, with the neutral's Hartree–Fock orbitals and G0W0 levels, in PySCF (6 atoms): 113 s on 4 vCPUs (Intel Xeon)."]}